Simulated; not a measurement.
{"step": "CHCOH* → CCOH* + H*", "face": "Ir(100)", "about": "Part of a network of reactions for the thermal atomic layer deposition of Ir on itself. The slab was cut from the crystal at rev-vdW-DF2's lattice (a = 3.859 Å), and is 7.7 Å thick, with its lowest 60% of atoms held. In rev-vdW-DF2 its surface energy is 22% above that of the lowest face that was tried, (111). In rev-vdW-DF2's tests of this slab with Cl, CO and an adatom, a finer k-mesh than the energies' moved an energy of adsorption by up to 0.009 eV (0.5%), a wider cell (where the site was the same) by 0.02 eV (0.9%), and more held layers by 0.06 eV (3.3%), where the percentages are of those energies' mean size. This face is as it was cut. A real clean Ir(100) takes on a denser, nearly hexagonal top layer, which many adsorbates undo, and which wasn't calculated.", "method": "Plane-wave PAW DFT in our DFT code. rev-vdW-DF2 made the structures and vibrations, from starts that learned potentials proposed, and r²SCAN+rVV10, optB88-vdW and RPBE are single points on those structures. optB88-vdW is close kin to rev-vdW-DF2, so their agreement shows little, and RPBE has no dispersion, so it binds large fragments too weakly. A star marks what is adsorbed. Each fragment is alone in its cell on a clean face, where a film that grows is crowded and rough. Energies are electronic, with no zero-point energy unless they say so. The slab is Ir80, with its lowest 48 atoms held, in a cell of 1.19 nm² by 25 Å, with a dipole correction. Its k-mesh is 2×2 shifted for structures and 3×3 shifted for energies, which are extrapolated from a Gaussian smearing of 0.2 eV. Each energy had a search for lower electronic states. rev-vdW-DF2's also tested for a magnet, and the other methods have spin only where it found one. Wavenumbers are with the slab held still, so by the reduced mass the stretch of a bond to one of its atoms is too low, by up to about half where that atom is much the lighter. Reactants and products are each at their lowest found, and apart, from runs that aren't among those timed here. Free molecules and solids were relaxed in rev-vdW-DF2 too, in cells and meshes of their own, and each method has one cutoff for them and the slab. Atoms count as bonded within 1.22 times the sum of their covalent radii plus 0.1 Å, and hollows of different stacking aren't told apart.", "search": "The learned potential PET-MAD began 18 scans and 40 guesses with the bonds half made, and refined the lowest, which it also tried at 24 other places. Another learned potential climbed from 32 copies of the lowest tops. DFT tried 1 of the lowest paths, and a lower one may exist. Moves between sites and conformers are taken to be faster than the step. One calculator jumped between all these structures, which is the likely cause of any warning on its trajectory's energy.", "known_errors": ["Against 15 barriers of small molecules on Ru, Rh, Ir and NiAl, derived from measurements (three are those of functionals that match molecular beams, one of them RPBE), the mean absolute error was 0.41 eV (46% of the mean size) in rev-vdW-DF2, 0.50 (55%) in r²SCAN+rVV10, 0.35 (39%) in optB88-vdW and 0.16 (18%) in RPBE. On average rev-vdW-DF2 put the 7 from the gas 0.56 eV (77%) too low, the 5 splittings on the surface 0.29 eV (31%) too low and the 3 recombinations 0.28 eV (22%) too high. In rev-vdW-DF2, 29 differences between them of over 0.2 eV (0.87 on average) were 58% off, and 86% had the right sign. So rev-vdW-DF2 missed our pass mark (0.2 eV and 25%, with differences under 50% off and 85% right in sign). RPBE met it. Trends between faces are barely tested. No measured case had a halogen, a precursor or a large ligand, or was on Mo or a silicide.", "A random 162 steps were searched again on PET-MAD alone, about three times as hard and from another seed. In rev-vdW-DF2 its top was over 0.1 eV lower (about 14% of a typical barrier) in 24, and that much higher in 11. Only 10 of the lower ones were converged saddles that lead to the products, and those were at most 0.5 eV lower.", "As a test of the program alone, VASP made r²SCAN+rVV10 single points on the same structures for 1099 steps of smaller fragments without spin. Its barriers differed from our DFT code's by a mean 0.004 eV (0.6% of their mean size), and by at most 0.03."], "outcome": "The top is a saddle that was converged on DFT's forces, with a negative curvature along its mode. DFT relaxations from its two sides gave the structures before and after it. Those could stop at 0.05 eV/Å, so either may be a shelf and no true minimum.", "top_above_the_reactants_eV": {"rev-vdW-DF2": 1.11, "r²SCAN+rVV10": 1.11, "optB88-vdW": 1.16, "RPBE": 1.13, "range": "0.05 eV, 4% of their mean size (0.05 eV without RPBE)"}, "top_above_the_free_molecule_eV": {"rev-vdW-DF2": -3.28, "r²SCAN+rVV10": -3.65, "optB88-vdW": -3.08, "RPBE": -2.37, "range": "1.28 eV, 41% of their mean size (0.57 eV without RPBE)", "signs": "agree"}, "reaction_energy_eV": {"rev-vdW-DF2": 0.4, "r²SCAN+rVV10": 0.32, "optB88-vdW": 0.45, "RPBE": 0.43, "range": "0.13 eV, 32% of their mean size (0.13 eV without RPBE)", "signs": "agree"}, "rates": {"about": "By transition-state theory, at kT/h over the highest in free energy of the top and the two sides, with no tunnelling, diffusion or count of equivalent paths. Where two fragments meet, a constant is per site, and is to be multiplied by both coverages. The adsorbate's atoms vibrate harmonically on a rigid slab, with imaginary modes and those under 50 cm⁻¹ raised to that, which understates the entropy of what is loosely bound.", "°C": [200, 300, 400], "forward": {"rev-vdW-DF2_zero_point_change_to_the_top_eV": -0.15, "rev-vdW-DF2_prefactor_over_the_top_at_300_°C_per_s": "1.2e+13", "log10_rate_constant_per_s": {"rev-vdW-DF2": [2.8, 4.7, 6.0], "r²SCAN+rVV10": [2.7, 4.6, 5.9], "optB88-vdW": [2.2, 4.2, 5.6], "RPBE": [2.6, 4.5, 5.8], "range": [0.6, 0.5, 0.4], "range_without_RPBE": [0.6, 0.5, 0.4]}}, "backward": {"rev-vdW-DF2_zero_point_change_to_the_top_eV": -0.01, "rev-vdW-DF2_prefactor_over_the_top_at_300_°C_per_s": "6.1e+12", "log10_rate_constant_per_s": {"rev-vdW-DF2": [5.3, 6.6, 7.6], "r²SCAN+rVV10": [4.4, 5.9, 6.9], "optB88-vdW": [5.3, 6.6, 7.6], "RPBE": [5.4, 6.7, 7.6], "range": [1.0, 0.8, 0.7], "range_without_RPBE": [0.9, 0.7, 0.7]}}, "from_the_gas": {"about": "Of an ideal gas that is trapped at every collision, and then either leaves or takes this step, on 15 sites a nm².", "collisions_per_site_and_s_at_10_Pa": [12000.0, 11000.0, 10000.0], "log10_chance_per_collision": {"rev-vdW-DF2": [0.0, 0.0, 0.0], "r²SCAN+rVV10": [0.0, 0.0, 0.0], "optB88-vdW": [0.0, 0.0, 0.0], "RPBE": [0.0, 0.0, 0.0], "range": [0.0, 0.0, 0.0], "range_without_RPBE": [0.0, 0.0, 0.0]}}}, "in_rev-vdW-DF2": {"apart": {"CHCOH*": "C to 2 Ir (×2)", "CCOH*": "C to 2 Ir (×2)", "H*": "H to 2 Ir"}, "along_the_path": {"before": {"eV_against_the_top_on_the_structures_mesh": -1.06, "parting_C1–H2_Å": 1.1, "bonded": "C to 2 Ir (×2)"}, "top": {"eV_against_the_top_on_the_structures_mesh": 0.0, "parting_C1–H2_Å": 1.5, "bonded": "C to 2 Ir (×2); H to 1 Ir"}, "after": {"eV_against_the_top_on_the_structures_mesh": -0.69, "parting_C1–H2_Å": 2.96, "bonded": "C to 2 Ir (×2); H to 2 Ir"}}, "at_the_top": {"bonds_to_the_slab_Å": {"C1–Ir(s)": [1.96, 2.04], "H2–Ir(s)": [1.69], "C3–Ir(s)": [2.09, 2.12]}, "own_bonds_Å": {"C1–C3": 1.44, "C3–O4": 1.35, "O4–H5": 0.98}, "bader_charge_e": -0.31, "bader_charges_e": {"C1": -0.27, "H2": 0.03, "C3": 0.4, "O4": -1.05, "H5": 0.58}, "work_function_eV": {"clean": 5.81, "with_it": 5.54}, "d_band_centre_of_the_bonded_atoms_when_clean_eV": -2.02, "largest_move_of_a_slab_atom_Å": 0.21, "wavenumbers_cm-1": "862i 146 166 263 314 381 437 497 543 718 982 1200 1352 1796 3573", "structure_Å": "C1 0.00 0.00 1.25; H2 -1.17 -0.75 1.83; C3 0.01 1.40 1.58; O4 -0.03 1.86 2.84; H5 -0.01 2.83 2.82; Ir(s) -1.47 -0.90 0.17; Ir(s) 1.36 -0.84 0.11; Ir(s) -1.38 1.93 0.06; Ir(s) 1.35 1.94 0.06"}}, "notes": ["No barrier was sought between the gas and its adsorbed state."], "run_times": ["a search for a fragment's poses with the learned potential PET-MAD (85 atoms): 727 s on 16 vCPUs (Intel Xeon).", "a search for a step's saddles with the learned potential PET-MAD (85 atoms): 916 s on 16 vCPUs (Intel Xeon).", "rev-vdW-DF2 search for a saddle and its ends in our DFT code, with the learned potential PET-MAD choosing the steps (85 atoms): 742 s on 16 vCPUs (AMD EPYC).", "rev-vdW-DF2 relaxation of a slab in our DFT code (80 atoms): 58 s on 16 vCPUs (Intel Xeon).", "rev-vdW-DF2 single point on a slab in our DFT code, with a search for lower electronic states, 3 runs (80 to 85 atoms): 29 to 641 s each on 16 vCPUs (AMD EPYC).", "r²SCAN+rVV10 single point on a slab in our DFT code, with a search for lower electronic states, 2 runs (80 to 85 atoms): 193 to 441 s each on 16 vCPUs (AMD EPYC, Intel Xeon).", "optB88-vdW single point on a slab in our DFT code, with a search for lower electronic states, 2 runs (80 to 85 atoms): 49 to 162 s each on 16 vCPUs (AMD EPYC, Intel Xeon).", "RPBE single point on a slab in our DFT code, with a search for lower electronic states, 2 runs (80 to 85 atoms): 56 to 118 s each on 16 vCPUs (AMD EPYC, Intel Xeon).", "searches for saddles and their ends with a learned potential, and not DFT (85 atoms): 34 s on one shared H100.", "rev-vdW-DF2 force constants of an adsorbate by finite differences in our DFT code (85 atoms): 2,144 s on 16 vCPUs (Intel Xeon)."]}